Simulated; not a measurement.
{"formula": "Cs3KMn2Cl8", "space_group": "P-3m1", "property": "altermagnetism and spin splitting", "method": {"name": "r²SCAN+U+rVV10 (U = 1.7 eV on Mn)", "program": "dft", "known_error": "Its classing of a given order agreed with a second analysis for all 137 antiferromagnets in our tests, so it is as sure as the calculated order and structure."}, "notes": ["These values belong to the calculated collinear order, which may well not be the real one, and another order would have others.", "The remaining notes are on the crystal's structure and ground state.", "In our tests on five chlorides and bromides, the gap in r²SCAN with a U was up to 1.5 eV too narrow.", "r²SCAN+U+rVV10 can choose the wrong magnetic order, or give one to a crystal that really has none."], "caution": "The crystal's structure or ground state is in some doubt; see the notes after the results.", "structure": {"cell": {"a": 7.47, "c": 9.747}, "sites": [["Cs", "1a", 0, 0, 0], ["Cs", "2d", "1/3", "2/3", 0.3821], ["K", "1b", 0, 0, 0.5], ["Mn", "2d", "1/3", "2/3", 0.8093], ["Cl", "2d", "1/3", "2/3", 0.0458], ["Cl", "6i", 0.1698, 0.8302, 0.6998]], "relaxed_in": "r²SCAN+U+rVV10 (U = 1.7 eV on Mn)", "starting_structure": "a calculated one from the Alexandria database"}, "values": {"is_altermagnet": false, "largest_spin_moment_within_a_sphere_μB": 4.28}, "ground_state": {"method": "r²SCAN+U+rVV10", "program": "dft", "energy_above_hull_meV_per_atom": 66, "magnetic_order": "antiferromagnetic", "kind_of_order_is_decided_in_this_method": false}, "notes_on_the_results": {"notes": ["In the calculated order, spins are opposed in all of the Mn–Mn pairs at 5.69 Å and in all at 7.41 Å. The real crystal's pattern can be another.", "It isn't an altermagnet, since an inversion takes one spin's atoms to the other's, which makes the two spins' bands the same at every k-point. None of the orders that were searched is one.", "The remaining notes are on the crystal's structure and ground state.", "The magnetic order is undecided, since the lowest states are too close to rank with confidence.", "The gap depends on the order: in r²SCAN+U+rVV10 and on the same k-points, another state, with a net moment of 10.0 μB per formula unit, has a gap that is 0.06 eV narrower."]}}